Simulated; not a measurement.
{"formula": "Sr2In", "space_group": "P-62m", "property": "relaxed structure and formation energy", "method": {"name": "r²SCAN", "program": "dft", "known_error": "On alloys and other crystals with few anions or none in our tests, it missed measured formation enthalpies by 0.05 eV per atom and volumes by 1.5% on average. Its competing phases and elements may have used any of our builds. Put on one zero, their energies agreed within 0.13 meV per atom in nine of ten, but about one magnetic run in fifty ended in another state."}, "notes": ["A learned potential took the relaxation's first steps, and DFT finished it. No distortion of lower symmetry was looked for, except any that an order of spins or orbitals brings, so the crystal may be unstable against one.", "The hull is built from a list of measured and predicted phases of these elements, in the same method. Most of those were relaxed by a learned potential and then loosely by DFT, which in a few left the potential's cell as it was.", "The states at the Fermi level are averaged over about 0.1 eV.", "A label such as Sr1 counts that element's sites, in the structure's order.", "The formation energy is relative to fcc Sr (ferromagnetic in r²SCAN, unlike the real metal; the moments lower that metal by about 8 meV per Sr atom) and tetragonal In."], "caution": "Some of these results are doubtful; see the notes after them.", "structure": {"cell": {"a": 9.184, "c": 5.015}, "sites": [["Sr", "3f", 0.4074, 0, 0], ["Sr", "3g", 0.7446, 0, 0.5], ["In", "1a", 0, 0, 0], ["In", "2d", "1/3", "2/3", 0.5]], "relaxed_in": "r²SCAN", "before_relaxation": {"source": "a guess, made by putting other elements into another crystal's structure, and relaxing or resizing it with learned potentials", "space_group": "P-62m", "cell": {"a": 9.39, "c": 4.707}, "sites": [["Sr", "3f", 0.4041, 0, 0], ["Sr", "3g", 0.7407, 0, 0.5], ["In", "1a", 0, 0, 0], ["In", "2d", "1/3", "2/3", 0.5]]}}, "values": {"formation_energy_eV_per_atom": -0.402, "energy_above_hull_meV_per_atom": 28, "cohesive_energy_eV_per_atom": 2.4, "band_gap_eV": 0.0, "states_at_fermi_level_per_eV_per_atom": 0.47, "unenhanced_sommerfeld_coefficient_mJ_per_K2_per_mol_of_atoms": 1.1, "density_g_per_cm3": 3.94, "volume_Å3_per_atom": 40.7, "magnetic_order": "ferromagnetic", "kind_of_order_is_decided_in_this_method": true, "net_moment_μB_per_formula_unit": 0.63, "dimensions_of_bonding": 3, "is_polar": false, "nearest_neighbours_Å": {"Sr–In": 3.43}, "neighbours": {"Sr1": "5 In (1 at 3.74 and 4 at 3.75 Å) and 6 Sr (2 at 3.99 and 4 at 4.12 Å)", "Sr2": "4 In (2 at 3.43 and 2 at 3.48 Å) and 8 Sr (2 at 3.99, 2 at 4.06 and 4 at 4.12 Å)", "In1": "9 Sr (6 at 3.43 and 3 at 3.74 Å) [tricapped trigonal prism]", "In2": "9 Sr (3 at 3.48 and 6 at 3.75 Å)"}, "lowest_mixture_of_other_formulas": [{"formula": "Sr28In11", "space_group": "Imm2", "share_of_atoms": 0.565, "formation_energy_eV_per_atom": -0.388, "structure_is_from": "the Materials Project"}, {"formula": "Sr3In2", "space_group": "C2/c", "share_of_atoms": 0.435, "formation_energy_eV_per_atom": -0.484, "structure_is_by_analogy": true}], "energy_above_that_mixture_meV_per_atom": 28}, "notes_on_the_results": {"notes": ["Another structure of this formula, one built by analogy with a form of Eu₂In, in space group Pnma, lies 20 meV per atom below the crystal. That structure has a formation energy of −0.422 eV per atom and 39.3 Å³ per atom, and is listed with 12 atoms in its primitive cell. On its own mesh of k-points, that structure's gap is zero in r²SCAN.", "DFT often gives a metal weak moments that the real one lacks, so this one's may not be real."]}, "run_times": {"relaxation_and_ground_state": ["The learned potential PET-MAD, first guess at the structure, which DFT may not use (9 atoms): 14 s on 4 vCPUs (AMD EPYC).", "r²SCAN single point, 7 runs: from 12 s (9 atoms, 112 k-points, light settings) to 43 s (18 atoms, 3×3×3 k-mesh, spin-polarised) on 4 vCPUs (AMD EPYC), summing to 3.4 min.", "r²SCAN single point, 6 runs (18 atoms, spin-polarised, light settings): from 19 s (4×4×4 k-mesh) to 84 s (64 k-points) on 16 vCPUs (AMD EPYC), summing to 4.1 min.", "r²SCAN relaxation, 6 runs (spin-polarised): from 26 s (9 atoms, 128 k-points, 5 steps) to 1.9 min (18 atoms, 180 k-points, 6 steps) on 16 vCPUs (AMD EPYC), summing to 7.1 min.", "r²SCAN single point with band energies (9 atoms, 360 k-points, bands at 80 k-points, spin-polarised): 37 s on 16 vCPUs (AMD EPYC).", "Together these used 3.4 vCPU-hours."]}}